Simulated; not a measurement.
{"formula": "K3LiCe3S8", "space_group": "R-3m", "property": "refractive index and optical absorption", "method": {"name": "r²SCAN+rVV10 by independent particles, moved to HSE06's gap, without excitons, local fields, phonons or spin–orbit coupling", "program": "dft", "known_error": "In our tests on 54 crystals with direct gaps over 1.2 eV, it missed the refractive index measured below the gap by 3% on average, while Abbe numbers were about a quarter too high, and absorption near the edge was often only half the measured."}, "notes": ["r²SCAN+rVV10 misplaces the f levels of Ce, so the transitions from or to them are unreliable.", "The onsets share the error of HSE06's gap. In our three tests on gaps that end in an empty f level, HSE06 without spin–orbit coupling lay 0 to 1.1 eV above the measured optical gap.", "Coordinates of k are in the reciprocal axes of the conventional cell.", "The remaining notes are on the crystal's structure and ground state.", "r²SCAN leaves the 4f electron of trivalent Ce at the Fermi level, which can make an insulator a metal. A partly filled 4f shell has several states in r²SCAN, and a calculation can end in one that is up to 0.1 eV per atom above the lowest."], "caution": "Some of these results are doubtful; see the notes after them.", "structure": {"cell": {"a": 8.101, "c": 21.698}, "sites": [["K", "9d", 0.5, 0, 0.5], ["Li", "3a", 0, 0, 0], ["Ce", "9e", 0.5, 0, 0], ["S", "6c", 0, 0, 0.2635], ["S", "18h", 0.1616, 0.8384, 0.6016]], "relaxed_in": "r²SCAN+rVV10", "starting_structure": "a calculated one from the Alexandria database"}, "values": {"refractive_index_at_long_wavelengths": 2.33, "electronic_permittivity": 5.44, "refractive_index_at_589_nm": 2.91, "refractive_index_at_589_nm_by_polarisation": {"across c": 3.14, "along c": 2.37}, "birefringence_at_long_wavelengths": 0.29, "birefringence_at_589_nm": 0.767, "abbe_number": null, "onset_of_direct_absorption_at_1_per_μm_eV": 2.06, "onset_above_band_gap_eV": 0.15, "onset_of_direct_absorption_at_10_per_μm_eV": 2.54, "direct_absorption_at_589_nm_per_μm": 3.5, "efficiency_of_an_ideal_solar_cell_0.5_μm_thick_by_direct_absorption_percent": 20.2}, "ground_state": {"method": "r²SCAN+rVV10", "program": "dft", "energy_above_hull_meV_per_atom": 83, "magnetic_order": "none"}, "notes_on_the_results": {"notes": ["Every transition is moved up by 0.91 eV, which makes the least direct gap 1.98 eV, as in HSE06. The band gap in HSE06 is 1.91 eV, and without phonons nothing is absorbed between the two.", "The transition across r²SCAN+rVV10's least direct gap, at the zone-boundary point k = (0, 0.5, 1), is forbidden or nearly so: its Kane energy 2|p|²/m is under 0.01 eV. The first transition at that point whose mean Kane energy is 1 eV or more lies 2.55 eV higher.", "The polarisations' onsets lie close together: their spread, from where one reaches 1 per μm to where all do, is 0.06 eV.", "Up to 9 eV, the mean ε₂, smoothed by 0.1 eV, has 5 peaks, of which the lowest in energy and the most prominent are 4.2 at 2.8 eV, 4.6 at 4.0 eV, 5.0 at 4.8 eV and 5.8 at 8.0 eV.", "Light of 589 nm lies above the direct gap, so the index there is the real part of a complex one, which we haven't tested and which can change fast with the wavelength. The mean index rises by 0.3569 from 656 to 486 nm, for an Abbe number of 5.3, which doesn't count, since the crystal absorbs at or near those wavelengths.", "Sunlight (AM1.5G) offers 16.7 mA/cm² above the band gap of 1.91 eV, of which a film 500 nm thick on a mirror, with no reflection at its front, absorbs 13.7 by direct transitions. With only the radiative loss of a perfect absorber with that gap, a film's efficiency would be 20.2%.", "Spin–orbit coupling, which is left out, narrows the least direct gap by 0.13 eV, and may move the onsets by as much.", "The remaining notes are on the crystal's structure and ground state.", "At its size, the gap in r²SCAN+rVV10 is typically 20 to 40% too narrow, by our tests, and can be under half the real one.", "Its Ce comes out tetravalent, with no moment, which is doubtful in a compound without N, O, F or Cl: in our tests Ce was trivalent in all 30 such compounds that had a gap and a measured structure, though most of their formulas ask for that. So the real crystal, if it exists, may have moments on Ce, and then a narrower gap or none, whatever the method's usual error."]}, "run_times": {"this_property": ["HSE06 single point with band energies (15 atoms, 50 k-points, bands at 2 k-points): 2.5 min on 16 vCPUs (Intel Xeon).", "r²SCAN+rVV10 single point with independent-particle optics (15 atoms, 50 k-points, 167 bands, k·p interpolation between the k-points): 1.9 min on 4 vCPUs (Intel Xeon).", "r²SCAN+rVV10 single point with independent-particle optics (15 atoms, 50 k-points, 1 k-point for the optics, 60 empty bands): 52 s on 4 vCPUs (Intel Xeon).", "Together these used 51 vCPU-minutes."]}}